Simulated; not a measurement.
{"material": "amorphous B₇₂N₁₄C₇H₇ at 2.452 g/cm³", "family": "covalent amorphous films", "design": {"base": "B", "second": "H", "second_percent": 7, "third": "N", "third_percent": 14, "fourth": "C", "fourth_percent": 7, "packing": 90}, "nominal_atomic_percent": {"B": 72.0, "C": 7.0, "H": 7.0, "N": 14.0}, "method": "Learned potentials (NEPs) cooled 6 melts of about 105 atoms (starting temperature 3400 to 3800 K) at 7.3 to 34 K/ps, at the design's density. Of several coolings of each, the amorphous one of lowest energy was annealed by the learned potential PET-MAD. The amorphous ones were 6 from NEP89. r²SCAN+rVV10 then relaxed each glass's atoms at 0 K. Springs hindered gas molecules from forming while it was hot, and where there is Si they also hinder any O from bonding to C or H. The density is an input. So fast a quench leaves far more dangling bonds than a real film has, and the composition may really crystallise or unmix. VASP then calculated the cells in r²SCAN+rVV10 at one k-point, without spin. A cell counts as relaxed if no force is over 0.15 eV/Å. A learned potential proposes how the ions follow a strain or a field, and directions in which it slides are pinned. That can leave one cell's modulus a fifth too high. The moduli are Voigt's averages, an upper bound. Neighbours are counted within 0.4 Å of the sum of their covalent radii but not across four-membered rings, and their means are over the atoms other than hydrogen. The mean bond length averages each kind of bond's median, and leaves out bonds to hydrogen. The formation energy is from the elements' crystals and molecules, whose runs had their own cutoff and k-meshes, with no correction. The electrons' responses are plain r²SCAN's. The spectrum is of independent electrons on a finer mesh, with the empty bands raised by HSE06's shift. The index is at 633 nm, from ε∞ in a finite field, with that spectrum's dispersion. A defect's absorption can pull a cell's index below √ε∞.", "check_against_measurements": {"summary": "Against measurements on deposited films, at their measured densities, this method's mean error, and its root-mean-square error in a change, were: Young's modulus 15% high and 31% (9 cases, and 4 with no value); index 31% high and 76% (10 cases, and 7 with no value); dielectric constant κ 4% low and 23% (13 cases, and 1 with no value). Over amorphous materials of all sorts, they were 1% high and 2% for 50 bond lengths, and 1% high and 13% for 53 coordination numbers. The index did no better than predicting no change. No formation energy or thermal conductivity was compared.", "properties": {"Young's modulus": {"bar": "missed, with an error in a change of 31%, against a bar of 22% and 143% for predicting no change", "least_change_taken_as_resolved": "37%"}, "dielectric constant κ": {"bar": "missed, with an error in a change of 23%, against a bar of 15% and 40% for predicting no change", "least_change_taken_as_resolved": "27%"}, "mean bond length": {"bar": "missed, with an error in a change of 2.7% among films, against a bar of 2% and 22% for predicting no change", "least_change_taken_as_resolved": "4%"}, "mean coordination number": {"bar": "missed, with an error in a change of 13% (15% among films), against a bar of 10% and 69% for predicting no change", "least_change_taken_as_resolved": "17%"}}, "failed": {"refractive index": "an error in a change of 76%, against a bar of 3.5% and 18% for predicting no change"}}, "density_g_per_cm3": {"mean": 2.452, "standard_error": 0.0, "cells": 6}, "youngs_modulus_gpa": {"mean": 339.892, "standard_error": 4.305, "cells": 6}, "mean_coordination": {"mean": 4.905, "standard_error": 0.019, "cells": 6}, "mean_bond_length_angstrom": {"mean": 1.706, "standard_error": 0.005, "cells": 6}, "formation_energy_ev_per_atom": {"mean": -0.073, "standard_error": 0.017, "cells": 6}, "pressure_gpa": {"mean": 2.169, "standard_error": 0.463, "cells": 6}, "reuss_lower_bound_on_youngs_modulus_gpa": 329.266, "neighbours": {"B": {"B": {"number": 4.163, "median_distance_angstrom": 1.788}, "C": {"number": 0.371, "median_distance_angstrom": 1.596}, "H": {"number": 0.055, "median_distance_angstrom": 1.24}, "N": {"number": 0.657, "median_distance_angstrom": 1.513}}, "C": {"B": {"number": 3.841, "median_distance_angstrom": 1.596}, "C": {"number": 0.045, "median_distance_angstrom": 1.512}, "H": {"number": 0.295, "median_distance_angstrom": 1.087}, "N": {"number": 0.023, "median_distance_angstrom": 1.505}}, "H": {"B": {"number": 0.568, "median_distance_angstrom": 1.24}, "C": {"number": 0.295, "median_distance_angstrom": 1.087}, "N": {"number": 0.273, "median_distance_angstrom": 1.027}}, "N": {"B": {"number": 3.36, "median_distance_angstrom": 1.513}, "H": {"number": 0.135, "median_distance_angstrom": 1.027}}}, "notes_on_the_results": {"remarks": ["Cell 1 gave no response to a field. Its ε∞ was very uneven or far too large, as a level in the gap can make it, and is left out.", "Cell 2 gave no response to a field. The electrons didn't reach self-consistency.", "Cell 3 gave no response to a field. The electrons didn't reach self-consistency.", "Cell 4 gave no response to a field. Its ε∞ was very uneven or far too large, as a level in the gap can make it, and is left out.", "HSE06's highest filled and lowest empty levels at Γ, which may be a defect's, lie 1.53, 0.66, 0.83, 1.22 eV apart in the cells. It puts the six levels on each side of the gap 0.58 eV further apart, on average, than r²SCAN does."]}, "run_times": ["melt and quenches on learned NEPs in LAMMPS, and an anneal on PET-MAD-S 1.6, 6 runs (103 to 108 atoms): 5,021 to 6,035 s each on 4 vCPUs (AMD EPYC).", "r²SCAN+rVV10 relaxation in VASP, 6 runs (103 to 108 atoms): 412 to 808 s each on 16 vCPUs (AMD EPYC, Intel Xeon).", "r²SCAN response to a field in VASP, 2 runs (104 to 105 atoms): 471 to 995 s each on 16 vCPUs (AMD EPYC).", "r²SCAN+rVV10 force constants in VASP, 2 runs (104 to 105 atoms): 566 to 919 s each on 16 vCPUs (AMD EPYC).", "r²SCAN+rVV10 elastic constants in VASP, 6 runs (103 to 108 atoms): 461 to 1,312 s each on 16 vCPUs (AMD EPYC, Intel Xeon).", "HSE06 levels in VASP, 4 runs (104 to 108 atoms): 33 to 73 s each on 16 vCPUs (AMD EPYC, Intel Xeon).", "r²SCAN optical spectrum in VASP, 4 runs (104 to 108 atoms): 160 to 363 s each on 16 vCPUs (AMD EPYC, Intel Xeon).", "r²SCAN response to a field in VASP, with no result, 2 runs: 2,317 to 2,466 s each on 16 vCPUs (AMD EPYC, Intel Xeon)."]}